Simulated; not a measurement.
{"formula": "Mn3W(PO4)6", "space_group": "R3", "property": "relaxed structure and formation energy", "method": {"name": "r²SCAN+U (U = 1.7 eV on Mn and 3 eV on W)", "program": "dft", "known_error": "On oxides and halides with a U in our tests, it missed measured formation enthalpies by 0.03 eV per atom and volumes by 1% on average. Its competing phases and elements may have used any of our builds. Put on one zero, their energies agreed within 0.13 meV per atom in nine of ten, but about one magnetic run in fifty ended in another state."}, "notes": ["The values with spin–orbit coupling rest on a further run, with no atom moved and the spins started along c. All the others leave it out.", "The hull is built from a list of measured and predicted phases of these elements, in the same method. Most of those were relaxed by a learned potential and then loosely by DFT, which in a few left the potential's cell as it was.", "The energies of the metals with a U, and of O₂, F₂ and Cl₂, each have a shift that is fitted to measured formation enthalpies.", "A label such as Mn1 counts that element's sites, in the structure's order.", "The formation energy is relative to Mn's fitted energy, W's fitted energy, black P (measured enthalpies usually start from red P or else from white P, which lies higher) and O₂'s fitted energy.", "Our list of phases has no other structure of this formula, so none was compared.", "The relaxed crystal is itself among the listed phases, one from the Materials Project.", "The formation energy isn't corrected for spin–orbit coupling.", "In our tests on oxides, the gap in r²SCAN with a U missed measured ones by 0.5 eV on average, and was about as often too wide as too narrow.", "r²SCAN+U can choose the wrong magnetic order, or give one to a crystal that really has none."], "caution": "Some of these results are doubtful; see the notes after them.", "structure": {"cell": {"a": 8.169, "c": 21.619}, "sites": [["Mn", "3a", 0, 0, 0], ["Mn", "3a", 0, 0, 0.2124], ["Mn", "3a", 0, 0, 0.5078], ["W", "3a", 0, 0, 0.7193], ["P", "9b", 0.0037, 0.291, 0.6057], ["P", "9b", 0.0099, 0.7302, 0.1107], ["O", "9b", -0.0149, 0.8045, 0.7693], ["O", "9b", 0.0845, 0.2202, 0.2617], ["O", "9b", 0.0854, 0.218, 0.556], ["O", "9b", 0.0125, 0.817, 0.0485], ["O", "9b", 0.1468, 0.4766, 0.3342], ["O", "9b", 0.1999, 0.7469, 0.8292], ["O", "9b", 0.1401, 0.5001, 0.6137], ["O", "9b", 0.2034, 0.7558, 0.1234]], "relaxed_in": "r²SCAN+U (U = 1.7 eV on Mn and 3 eV on W)", "before_relaxation": {"source": "a calculated one from the Materials Project", "space_group": "R3", "cell": {"a": 8.515, "c": 21.621}, "sites": [["Mn", "3a", 0, 0, 0], ["Mn", "3a", 0, 0, 0.2149], ["Mn", "3a", 0, 0, 0.5013], ["W", "3a", 0, 0, 0.716], ["P", "9b", 0.0012, 0.2906, 0.6046], ["P", "9b", 0.0109, 0.7272, 0.1082], ["O", "9b", 0.0292, 0.8302, 0.7656], ["O", "9b", 0.0328, 0.1926, 0.269], ["O", "9b", 0.0366, 0.2056, 0.5475], ["O", "9b", 0.0372, 0.8345, 0.0484], ["O", "9b", 0.165, 0.4711, 0.3299], ["O", "9b", 0.1676, 0.7041, 0.833], ["O", "9b", 0.1731, 0.4751, 0.6122], ["O", "9b", 0.1739, 0.6992, 0.1127]]}}, "values": {"formation_energy_eV_per_atom": -2.235, "energy_above_hull_meV_per_atom": 10, "band_gap_eV": 2.05, "gap_is_direct": false, "least_direct_gap_eV": 2.07, "density_g_per_cm3": 3.66, "volume_Å3_per_atom": 12.25, "magnetic_order": "ferrimagnetic", "kind_of_order_is_decided_in_this_method": true, "net_moment_μB_per_formula_unit": 3.0, "band_gap_with_spin_orbit_eV": 2.05, "dimensions_of_bonding": 3, "is_polar": true, "nearest_neighbours_Å": {"P–O": 1.51, "Mn–O": 1.87, "W–O": 1.88}, "neighbours": {"Mn1, Mn2 and Mn3": "6 O at 1.87 to 1.91 Å [MnO₆ octahedron, angles 85 to 97°]", "W": "6 O (3 at 1.88 and 3 at 1.90 Å) [WO₆ octahedron]", "P1 and P2": "4 O at 1.51 to 1.57 Å", "O1 and O5": "1 P at 1.57 Å and 1 W at 1.88 to 1.90 Å (P–O–W 145 to 158°)", "O2, O3, O4, O6, O7 and O8": "1 P at 1.51 to 1.53 Å and 1 Mn at 1.87 to 1.91 Å (P–O–Mn 135 to 151°)"}, "lowest_mixture_of_other_formulas": [{"formula": "MnP2O7", "space_group": "P-1", "share_of_atoms": 0.588, "formation_energy_eV_per_atom": -2.249, "structure_is_from": "the Materials Project"}, {"formula": "W2O3(PO4)2", "space_group": "Pnma", "share_of_atoms": 0.221, "formation_energy_eV_per_atom": -2.304, "structure_is_from": "the Materials Project"}, {"formula": "MnPO4", "space_group": "P2_1/c", "share_of_atoms": 0.176, "formation_energy_eV_per_atom": -2.34, "structure_is_by_analogy": true}, {"formula": "O2", "share_of_atoms": 0.015}], "energy_above_that_mixture_meV_per_atom": 10}, "notes_on_the_results": {"notes": ["DFT reaches this structure both by itself and after a learned potential has taken the relaxation's first steps. No distortion of lower symmetry was looked for, except any that an order of spins or orbitals brings, so the crystal may be unstable against one.", "The crystal's relaxation moved far from the starting structure.", "Through its 6 O, each Mn shares corners with 6 P. Through its 6 O, W shares corners with 6 P. Through its 4 O, each P shares corners with 3 Mn and 1 W.", "Occupations of the d shells' natural orbitals, out of 1 for each spin, with U = 1.7 eV on Mn and 3 eV on W: Mn1, majority 0.99 × 3, 0.43 × 2 and minority 0.30 × 2, 0.14 × 2, 0.13; Mn2, majority 0.99 × 3, 0.44 × 2 and minority 0.31 × 2, 0.14, 0.12 × 2; Mn3, majority 0.99 × 3, 0.46 × 2 and minority 0.30 × 2, 0.13, 0.12 × 2; W, 0.38 × 2, 0.33 × 3 in both spins.", "The band gap is indirect, from a point near k = (0.5, −0.2, 0.1) to the zone-boundary point k = (0, 0.5, 1). Both edges of the gap belong to the majority spin. The least direct gap within one spin lies at a point near k = (0.32, −0.28, 0.48). Here k is in the reciprocal axes of the conventional cell."]}, "run_times": {"relaxation_and_ground_state": ["The learned potential PET-OMat, first guess at the structure, which DFT may not use (34 atoms): 16 s on 4 vCPUs (AMD EPYC).", "r²SCAN+U single point, 11 runs (spin-polarised): from 12 s (34 atoms, 16 k-points, light settings) to 1.7 min (68 atoms, 16 k-points, light settings) on 4 vCPUs, summing to 6.7 min.", "r²SCAN+U single point, 10 runs (spin-polarised): from 16 s (68 atoms, 8 k-points, light settings) to 57 s (68 atoms, 16 k-points, light settings) on 16 vCPUs, summing to 5.5 min.", "r²SCAN+U single point, 2 runs (68 atoms, spin-polarised): 4 s (8 k-points, light settings) and 8 s (64 k-points) on one H100 GPU.", "r²SCAN+U relaxation, 2 runs (34 atoms, 3×3×3 k-mesh, spin-polarised): 75 s (8 steps) and 76 s (6 steps) on 4 vCPUs (Intel Xeon 6975P-C).", "r²SCAN+U single point (34 atoms, 16 k-points, light settings): 57 s on 4 vCPUs (Intel Xeon Platinum 8175M).", "r²SCAN+U single point with band energies, 2 runs (34 atoms, 128 k-points, spin-polarised): 42 s (bands at 15 k-points) and 88 s (bands at 45 k-points) on 16 vCPUs.", "r²SCAN+U single point with band energies, 2 runs (34 atoms, spin-polarised): 83 s (16 k-points, bands at 12 k-points) and 6.2 min (128 k-points, bands at 42 k-points) on 4 vCPUs (Intel Xeon).", "r²SCAN+U+SOC single point with band energies (34 atoms, 16 k-points, bands at 12 k-points): 16 min on 4 vCPUs (Intel Xeon Platinum 8259CL).", "Together these used 4.3 vCPU-hours and 11 s of an H100."]}}